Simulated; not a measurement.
{"formula": "V4SiC2As", "space_group": "P-6m2", "property": "electric field gradients and quadrupole couplings", "method": {"name": "r²SCAN", "program": "dft", "known_error": "In our tests on 74 crystals, 83 quadrupole couplings of various elements lay typically 10% from the measured ones, and within 25% four times in five, though small ones can be far off."}, "notes": ["The gradients are for atoms at rest. Vzz is the tensor's principal value of largest size. A coupling is the size of eQVzz/h, for the isotope's tabulated quadrupole moment Q (Stone, IAEA, INDC(NDS)-0833, 2021). A site's number counts its element's sites in the structure's order."], "caution": "Some of these results are doubtful; see the notes after them.", "values": {"sites": {"V1": {"Vzz_1e21_V_per_m2": 1.1, "asymmetry": 0.0, "isotope": "51V", "quadrupole_coupling_size_MHz": 1.38, "highest_NQR_line_MHz": 0.295}, "V2": {"Vzz_1e21_V_per_m2": 0.25, "asymmetry": 0.0, "isotope": "51V", "quadrupole_coupling_size_MHz": 0.315, "highest_NQR_line_MHz": 0.067}, "Si": {"Vzz_1e21_V_per_m2": -6.26, "asymmetry": 0.0}, "C": {"Vzz_1e21_V_per_m2": 0.16, "asymmetry": 0.0}, "As": {"Vzz_1e21_V_per_m2": -10.9, "asymmetry": 0.0, "Vzz_axis": "along c", "isotope": "75As", "quadrupole_coupling_size_MHz": 82.0, "highest_NQR_line_MHz": 41.0}}}, "structure": {"cell": {"a": 3.035, "c": 11.542}, "sites": [["V", "2g", 0, 0, 0.3429], ["V", "2h", "1/3", "2/3", 0.1582], ["Si", "1a", 0, 0, 0], ["C", "2i", "2/3", "1/3", 0.2506], ["As", "1d", "1/3", "2/3", 0.5]], "relaxed_in": "r²SCAN", "starting_structure": "a calculated one from the Open Quantum Materials Database"}, "ground_state": {"method": "r²SCAN", "program": "dft", "energy_above_hull_meV_per_atom": 54, "magnetic_order": "none"}, "notes_on_the_results": {"notes": ["By Löwdin's projections, As's p orbital along the axis of Vzz holds 1.34 electrons, and the two across it 1.17 each on average. These counts move charge from anions to cations, so they compare only between sites with like neighbours, and to about 0.03 electron. In our tests an imbalance of under 0.2 electron followed the gradient poorly.", "At V1, V2, Si and C, a coarser mesh of k-points may change the gradient by up to a quarter, or by 0.04 × 10²¹ V/m² where it is small."]}, "run_times": {"this_property": ["r²SCAN single point with electric field gradients (8 atoms, 5,103 k-points): 12 s on 16 vCPUs (AMD EPYC).", "r²SCAN single point with electric field gradients (8 atoms, 2,646 k-points): 34 s on 4 vCPUs (AMD EPYC).", "r²SCAN single point (8 atoms, 1,280 k-points): 17 s on 4 vCPUs (AMD EPYC).", "Together these used 6.6 vCPU-minutes."]}}